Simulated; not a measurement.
{"formula": "Sc3CNS", "space_group": "P-3m1", "property": "relaxed structure and formation energy", "method": {"name": "r²SCAN", "program": "dft", "known_error": "On compounds other than oxides and halides in our tests, it missed measured formation enthalpies by 0.06 eV per atom and volumes by 1.6% on average. Its competing phases and elements may have used any of our builds. Put on one zero, their energies agreed within 0.13 meV per atom in nine of ten, but about one magnetic run in fifty ended in another state."}, "notes": ["A learned potential took the relaxation's first steps, and DFT finished it. No distortion of lower symmetry was looked for, except any that an order of spins or orbitals brings, so the crystal may be unstable against one.", "The hull is built from a list of measured and predicted phases of these elements, in the same method. Most of those were relaxed by a learned potential and then loosely by DFT, which in a few left the potential's cell as it was.", "In our tests the cohesive energies of 22 transition metals missed by 0.4 eV per atom on average, and a compound carries its elements' errors in proportion.", "The states at the Fermi level are averaged over about 0.1 eV.", "A label such as Sc1 counts that element's sites, in the structure's order.", "The formation energy is relative to hcp Sc (ferromagnetic in r²SCAN, unlike the real metal; the moments lower that metal by about 40 meV per Sc atom), graphite, N₂ molecules and orthorhombic S₈.", "Our list of phases has no other structure of this formula, so none was compared."], "caution": "Some of these results are doubtful; see the notes after them.", "values": {"formation_energy_eV_per_atom": -1.641, "energy_above_hull_meV_per_atom": 120, "cohesive_energy_eV_per_atom": 6.21, "band_gap_eV": 0.0, "states_at_fermi_level_per_eV_per_atom": 0.27, "unenhanced_sommerfeld_coefficient_mJ_per_K2_per_mol_of_atoms": 0.63, "density_g_per_cm3": 3.84, "volume_Å3_per_atom": 13.92, "magnetic_order": "ferromagnetic", "kind_of_order_is_decided_in_this_method": false, "dimensions_of_bonding": 3, "is_polar": false, "nearest_neighbours_Å": {"Sc–C": 2.24, "Sc–N": 2.26, "Sc–S": 2.57}, "neighbours": {"Sc1": "6 N at 2.33 Å and 12 Sc (6 at 3.14 and 6 at 3.35 Å) [ScN₆ octahedron]", "Sc2": "6 C at 2.40 Å and 12 Sc (6 at 3.21 and 6 at 3.35 Å) [ScC₆ octahedron]", "Sc3": "3 N at 2.26 Å, 3 S at 2.57 Å and 10 Sc (3 at 3.14, 6 at 3.35 and 1 at 3.58 Å) [ScN₃S₃ octahedron, angles 81 to 95°]", "Sc4": "3 C at 2.24 Å, 3 S at 2.70 Å and 10 Sc (3 at 3.21, 6 at 3.35 and 1 at 3.58 Å) [ScC₃S₃ octahedron, angles 76 to 96°]", "C": "6 Sc (3 at 2.24 and 3 at 2.40 Å)", "N": "6 Sc (3 at 2.26 and 3 at 2.33 Å)", "S": "6 Sc (3 at 2.57 and 3 at 2.70 Å)"}, "lowest_mixture_of_other_formulas": [{"formula": "Sc2CS", "space_group": "R-3m", "share_of_atoms": 0.667, "formation_energy_eV_per_atom": -1.551, "structure_is_from": "Alexandria"}, {"formula": "ScN", "space_group": "Fm-3m", "share_of_atoms": 0.333, "formation_energy_eV_per_atom": -2.18, "structure_is_from": "the Materials Project"}], "energy_above_that_mixture_meV_per_atom": 120}, "structure": {"cell": {"a": 3.346, "c": 17.237}, "sites": [["Sc", "1a", 0, 0, 0], ["Sc", "1b", 0, 0, 0.5], ["Sc", "2d", "1/3", "2/3", 0.1437], ["Sc", "2d", "1/3", "2/3", 0.3513], ["C", "2d", "1/3", "2/3", 0.5825], ["N", "2d", "1/3", "2/3", 0.9244], ["S", "2c", 0, 0, 0.2417]], "relaxed_in": "r²SCAN", "before_relaxation": {"source": "a calculated one from the Open Quantum Materials Database", "space_group": "P-3m1", "cell": {"a": 3.343, "c": 17.255}, "sites": [["Sc", "1a", 0, 0, 0], ["Sc", "1b", 0, 0, 0.5], ["Sc", "2d", "1/3", "2/3", 0.1439], ["Sc", "2d", "1/3", "2/3", 0.3512], ["C", "2d", "1/3", "2/3", 0.582], ["N", "2d", "1/3", "2/3", 0.9241], ["S", "2c", 0, 0, 0.2427]]}}, "notes_on_the_results": {"notes": ["Through its 0 to 6 C, 0 to 6 N and 0 to 3 S, each Sc shares a face with 0 to 1 Sc, edges with 9 to 12 Sc, and corners with 6 to 9 Sc (Sc–N/C/S–Sc 137 to 177°).", "The magnetic order is undecided, since no order with opposed spins was tried. DFT often gives a metal weak moments that the real one lacks, so this one's may not be real.", "Its electrons could fill whole bands, but these overlap the next by at least 0.77 eV."]}, "run_times": {"relaxation_and_ground_state": ["The learned potential PET-MAD, first guess at the structure, which DFT may not use (12 atoms): 18 s on 4 vCPUs (Intel Xeon).", "r²SCAN single point, 5 runs (12 atoms): from 7 s (242 k-points, light settings) to 14 s (576 k-points) on 4 vCPUs, summing to 58 s.", "r²SCAN single point (12 atoms, 576 k-points, spin-polarised): 10 s on 16 vCPUs (AMD EPYC).", "r²SCAN relaxation (12 atoms, 288 k-points, spin-polarised, 5 steps): 16 s on 16 vCPUs (AMD EPYC).", "r²SCAN single point with band energies, 4 runs (12 atoms, 576 k-points, spin-polarised): from 8 s (bands at 18 k-points) to 30 s (bands at 439 k-points) on 16 vCPUs (AMD EPYC), summing to 66 s.", "Together these used 30 vCPU-minutes."]}}